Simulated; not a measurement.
{"formula": "Sc3Al", "space_group": "P6_3/mmc", "property": "Bader charges", "method": {"name": "r²SCAN, with Bader's analysis of the density", "program": "our DFT code", "known_error": "In our tests on over 100 crystals, our DFT code's and VASP's mean charges of an element differed by 0.01 e in the median, and by about 0.3 e at most, in perchlorates, where our DFT code's match a calculation with all the electrons."}, "notes": ["A Bader charge is not an oxidation state: in a salt it's usually smaller, and in an alloy it also counts how the atoms share the space.", "Our own script averages the atoms' charges, and gives any maximum of the density on a bond between two like atoms of a non-metal or metalloid to those atoms.", "Electrons between the atoms, as in an electride, count as an atom's unless the density has a maximum there.", "The remaining notes are on the crystal's structure and ground state.", "r²SCAN can give a metal moments that are too large, or that the real one lacks, and can choose the wrong order."], "caution": "The crystal's structure or ground state is in some doubt; see the notes after the results.", "structure": {"cell": {"a": 6.301, "c": 5.075}, "sites": [["Sc", "6h", 0.8287, 0.6574, 0.25], ["Al", "2c", "1/3", "2/3", 0.25]], "relaxed_in": "r²SCAN", "starting_structure": "a calculated one from the Materials Project"}, "values": {"mean_charges_e": {"Sc": 0.99, "Al": -2.49}, "mean_basin_volumes_Å3": {"Sc": 15.6, "Al": 36.8}, "electrons_outside_the_atoms_per_formula_unit": 0.47}, "ground_state": {"method": "r²SCAN", "program": "our DFT code", "energy_above_hull_meV_per_atom": 0, "magnetic_order": "ferromagnetic"}, "notes_on_the_results": {"notes": ["The density has maxima away from the nuclei, whose 0.47 electrons per formula unit belong to no atom.", "The basins leave out 4% of the cell, where the density is under 0.001 electrons per bohr³ or belongs to no atom.", "The remaining notes are on the crystal's structure and ground state.", "Learned potentials relaxed some other structures of this formula and put them higher, and DFT didn't calculate them, so one may still be lower."]}, "run_times": {"this_property": ["Our DFT code, r²SCAN single point with Bader charges (8 atoms, 640 k-points, spin-polarised): 58 s on 4 vCPUs (AMD EPYC)."]}}